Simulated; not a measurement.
{"conductor": "Ir (fcc)", "grain_boundary": "asymmetric 52.2° boundary (3 -4 0)/(2 -11 10) (Σ75)", "guest": "C", "series": ["One C atom in each repeat of the asymmetric 52.2° boundary (3 -4 0)/(2 -11 10) (Σ75) of Ir (fcc)"], "method_of_the_energies": "Plane-wave PAW DFT in our DFT code, at 0 K, without vibrations or spin–orbit coupling. The periodic cell has 241 atoms, and two boundaries about 16 Å apart, which an inversion makes alike. r²SCAN relaxed its atoms (to 0.015 eV/Å, on a coarser mesh, and without the program's test for saddles) and its third vector. The energies are single points on a mesh of 18 k-points in the whole zone, in a single layer along the normal, with a Gaussian smearing of 0.15 eV extrapolated to none, and with the search for lower electronic states on. Those in PBEsol and RPBE are on r²SCAN's structures, scaled evenly to each method's own bulk volume. The plane waves fade out smoothly around 570 eV in r²SCAN, 510 eV in PBEsol and 510 eV in RPBE. The segregation energy is the cost of moving the guest to the boundary from the perfect crystal, so a negative one favours the boundary. In the perfect crystal the guest has the lowest of 3 forms that r²SCAN relaxed, in holes that a learned potential proposed or in an atom's place. That cell is fixed, and has 144 sites and 70 k-points. Any of the host's atoms that are gained or lost count at the bulk's energy. The clean boundary has the same cutoffs and k-points.", "method_of_the_resistance": "Landauer transmission at zero bias between two semi-infinite perfect crystals, from plane-wave PAW DFT in our DFT code, in r²SCAN, PBEsol, LAK (the meta-GGA of Lebeda, Aschebrock and Kümmel) and PBEsol+SOC (with spin–orbit coupling), all on one structure. The junction's potential comes from a slab of 355 atoms, with about 15 Å or more of each crystal, k-points that span 38 Å or more, a Gaussian smearing of 0.1 eV and no search for lower electronic states. Each crystal's potential comes from a bulk run of its own. The plane waves fade out smoothly around 570 eV in r²SCAN, 510 eV in PBEsol, 570 eV in LAK and 510 eV in PBEsol+SOC. The conductance per area, G, is averaged over the electrons' energies at 300 K, with the atoms at rest, and is summed over 42 inequivalent k-points in r²SCAN, on a fixed mesh of 10×8. With G₁ and G₂ the perfect crystals' ballistic conductances, the specific resistance is 1/G − (1/G₁ + 1/G₂)/2, a formula that takes the arriving electrons' directions to be randomised. 1 fΩ m² is 10⁻¹⁵ Ω m². The junction is one boundary of the periodic cell, cut midway to the next on each side, and not relaxed again. The program's second, refined self-consistent run was left out.", "structure_found_by": "The clean boundary is the lowest that r²SCAN relaxed after a search on learned potentials. The learned potential PET-MAD relaxed one C atom in each of 183 of the boundary's holes, which gave 160 unlike sites that lie within 4 Å of its plane and beside a disturbed atom. This series takes that potential's three lowest, and others spread evenly over its ranks. This one was number 1 from the lowest, and r²SCAN relaxed it, with no annealing. The guests repeat with the cell.", "tests": "For three lone O and C atoms at such boundaries in Ru and Cu, finer meshes at the boundary changed the segregation energy by at most 0.025 eV (2.5%). A finer sum over k-points, with 15 Å of each crystal in place of 11, changed the added resistance by at most 3% of itself. Thicker grains weren't tested with a guest. Without one, grains about 1.7 times as thick changed the resistance by 7% in MoSi2, by 4% in Cu and by under 2% in seven other conductors. On 15 ordered grain boundaries in 11 conductors, 25 Å of each crystal in the slab changed the resistance by at most 0.5%. As a second code, SIESTA with TBtrans repeated 21 of our smaller general boundaries and faults in PBEsol, on the same structures and by the same formula. Of those, 9 had guests, and all were drawn at random. Our DFT code's whole resistance differed from SIESTA's by a median 0.9%, and by at most 19%.", "lab_check": "We found no usable measurement of what a known amount of an impurity adds to a boundary's resistance. On elemental metals' clean boundaries this method missed its lab check, as in earlier studies, since real polycrystals resisted up to several times as much. These energies haven't been compared with measurements.", "geometry": {"chosen": "At random, from the boundaries with unlike planes on the two sides that fit a small periodic cell, are turned by over 15° and lie over 10° from a symmetric one, leaving out those near Σ3 to Σ11. It stands for a general boundary, but isn't a draw from a real film's.", "lower grain": {"plane": "(3 -4 0)", "along_x": "[4 3 1]"}, "upper grain": {"plane": "(2 -11 10)", "along_x": "[5 0 -1]"}, "disorientation_deg": 52.2, "that_smallest_equivalent_rotation's_axis_from_the_boundary's_normal_deg": 90, "sigma": 75, "largest_strain_of_either_grain_in_the_plane_percent": 0.0, "r²SCAN_lattice_constants_A": [3.845, 3.845, 3.845]}, "guests_per_nm2": 0.9, "segregation_energy_eV": {"r²SCAN": -1.83, "PBEsol": -1.72, "RPBE": -1.58}, "resistance": {"r²SCAN": {"specific_resistance_fOhm_m2": 0.609, "conductance_per_fOhm_m2": 0.9065, "perfect_crystal's_ballistic_conductance_per_fOhm_m2": {"lower grain": 2.04, "upper grain": 2.01}, "percent_of_channels_reflected": {"lower grain": 55.6, "upper grain": 54.9}, "percent_that_must_reflect_for_want_of_a_channel_at_the_same_wavevector_of_this_cell": {"lower grain": 4.0, "upper grain": 3.0}, "change_in_the_resistance_on_every_other_k_point_percent": -0.2}, "PBEsol": {"specific_resistance_fOhm_m2": 0.594, "conductance_per_fOhm_m2": 0.9234, "perfect_crystal's_ballistic_conductance_per_fOhm_m2": {"lower grain": 2.06, "upper grain": 2.03}, "percent_of_channels_reflected": {"lower grain": 55.2, "upper grain": 54.5}, "percent_that_must_reflect_for_want_of_a_channel_at_the_same_wavevector_of_this_cell": {"lower grain": 4.0, "upper grain": 3.0}, "change_in_the_resistance_on_every_other_k_point_percent": 0.1}, "LAK": {"specific_resistance_fOhm_m2": 0.639, "conductance_per_fOhm_m2": 0.8756, "perfect_crystal's_ballistic_conductance_per_fOhm_m2": {"lower grain": 2.01, "upper grain": 1.97}, "percent_of_channels_reflected": {"lower grain": 56.4, "upper grain": 55.6}, "percent_that_must_reflect_for_want_of_a_channel_at_the_same_wavevector_of_this_cell": {"lower grain": 4.0, "upper grain": 3.0}, "change_in_the_resistance_on_every_other_k_point_percent": -0.3}, "PBEsol+SOC": {"specific_resistance_fOhm_m2": 0.629, "conductance_per_fOhm_m2": 0.8724, "perfect_crystal's_ballistic_conductance_per_fOhm_m2": {"lower grain": 1.95, "upper grain": 1.92}, "percent_of_channels_reflected": {"lower grain": 55.2, "upper grain": 54.6}, "percent_that_must_reflect_for_want_of_a_channel_at_the_same_wavevector_of_this_cell": {"lower grain": 4.0, "upper grain": 3.0}, "change_in_the_resistance_on_every_other_k_point_percent": -0.2}}, "its_range_across_methods_as_percent_of_their_mean": 7.4, "resistivity_that_one_such_boundary_across_a_line_every_10_nm_would_add_uOhm_cm": {"r²SCAN": 6.09, "PBEsol": 5.94, "LAK": 6.39, "PBEsol+SOC": 6.29}, "the_clean_boundary": {"r²SCAN_energy_J_m2": 1.83, "specific_resistance_fOhm_m2": {"r²SCAN": 0.587, "PBEsol": 0.573, "LAK": 0.616, "PBEsol+SOC": 0.612}}, "added_resistance": {"fOhm_m2": {"r²SCAN": 0.022, "PBEsol": 0.021, "LAK": 0.024, "PBEsol+SOC": 0.018}, "as_percent_of_the_clean": {"r²SCAN": 3.8, "PBEsol": 3.7, "LAK": 3.8, "PBEsol+SOC": 2.9}, "agreement": "Every method has the resistance rise.", "fOhm_m2_on_every_other_k_point": {"r²SCAN": 0.021, "PBEsol": 0.021, "LAK": 0.021, "PBEsol+SOC": 0.017}}, "the_boundary": {"about": "In r²SCAN, against the perfect crystal with as many atoms. An atom is disturbed if its dozen or so nearest neighbours lie, as a root mean square, over 0.27 Å from their places on either side. Those counts, the distances and the holes are of the host's atoms alone. A guest's neighbours reach to 1.25 times its shortest bond to another element, allowing for the atoms' sizes.", "guests": [{"height_over_the_boundary's_plane_A": 0.5, "neighbours_A": [["Ir", 1.95], ["Ir", 1.95], ["Ir", 2.08], ["Ir", 2.08], ["Ir", 2.1]], "Voronoi_volume_A3": 10.5, "Bader_charge_e": -0.62}], "the_guest_in_the_bulk": {"sort": "an added atom", "neighbours_A": [["Ir", 2.03], ["Ir", 2.03], ["Ir", 2.03], ["Ir", 2.03], ["Ir", 2.03], ["Ir", 2.03]], "Voronoi_volume_A3": 8.4, "Bader_charge_e": -0.67}, "farthest_that_a_host_atom_moved_A": 0.34, "with_the_guests": {"repeat's_area_A2": 110.9, "excess_volume_A3_per_A2": 0.39, "disturbed_atoms_per_nm2": 35.2, "thickness_of_their_layer_A": 7.7, "change_in_pairs_within_3.28_A_per_nm2": {"Ir–Ir": -23.4}, "shortest_distances_A": {"Ir–Ir": {"here": 2.49, "in_the_bulk": 2.72}}, "roomiest_hole's_distance_to_its_atoms_A": {"here": 2.16, "in_the_bulk": 1.92}}, "clean": {"repeat's_area_A2": 110.9, "excess_volume_A3_per_A2": 0.33, "disturbed_atoms_per_nm2": 36.1, "thickness_of_their_layer_A": 7.7, "change_in_pairs_within_3.28_A_per_nm2": {"Ir–Ir": -25.3}, "shortest_distances_A": {"Ir–Ir": {"here": 2.49, "in_the_bulk": 2.72}}, "roomiest_hole's_distance_to_its_atoms_A": {"here": 2.28, "in_the_bulk": 1.92}}}, "structure": {"repeat_in_the_plane_A": [[9.8028, 0.0, 0.0], [2.2622, 11.3109, 0.0]], "lower_crystal": {"fills_the_heights_below_A": 0.0, "vectors_A": [[0.7541, 3.7703, 0.0], [-9.0487, 3.7703, 0.0], [-2.6392, 0.5278, 0.3845]], "atoms_A": [["Ir", 2.074, 3.506, -0.192]]}, "atoms_between_A": [["Ir", 9.995, 7.809, 0.17], ["Ir", 9.237, 4.032, 0.173], ["Ir", 8.484, 0.264, 0.192], ["Ir", 7.345, 8.323, 0.546], ["Ir", 6.605, 4.567, 0.59], ["Ir", 5.845, 0.793, 0.595], ["Ir", 4.711, 8.85, 0.923], ["Ir", 3.2, 1.329, 0.962], ["Ir", 3.949, 5.099, 0.981], ["Ir", 2.072, 9.4, 1.322], ["Ir", 1.309, 5.61, 1.344], ["Ir", 0.559, 1.855, 1.373], ["Ir", 8.492, 6.146, 1.7], ["Ir", 9.233, 9.921, 1.712], ["Ir", 7.732, 2.36, 1.774], ["Ir", 6.584, 10.45, 2.077], ["Ir", 5.853, 6.665, 2.104], ["Ir", 5.09, 2.916, 2.12], ["Ir", 3.18, 7.199, 2.494], ["Ir", 3.955, 10.979, 2.495], ["Ir", 2.455, 3.44, 2.545], ["Ir", 10.369, 7.766, 2.848], ["Ir", 9.608, 3.948, 2.874], ["Ir", 8.858, 0.18, 2.887], ["Ir", 7.74, 8.233, 3.249], ["Ir", 6.996, 4.465, 3.251], ["Ir", 6.233, 0.708, 3.304], ["Ir", 5.051, 8.771, 3.578], ["Ir", 4.333, 5.021, 3.67], ["Ir", 3.572, 1.257, 3.68], ["Ir", 0.95, 1.753, 4.024], ["Ir", 2.465, 9.369, 4.029], ["Ir", 1.682, 5.545, 4.063], ["Ir", 8.872, 6.079, 4.342], ["Ir", 9.616, 9.858, 4.41], ["Ir", 8.09, 2.169, 4.588], ["Ir", 6.949, 10.292, 4.675], ["Ir", 6.251, 6.557, 4.753], ["Ir", 5.456, 2.834, 4.82], ["Ir", 3.562, 7.145, 5.187], ["Ir", 2.845, 3.426, 5.219], ["Ir", 4.403, 10.95, 5.257], ["Ir", 10.816, 7.727, 5.46], ["Ir", 10.002, 3.74, 5.57], ["Ir", 7.388, 4.426, 5.903], ["Ir", 6.25, 0.607, 5.948], ["Ir", 5.523, 8.565, 6.131], ["Ir", 8.22, 8.466, 6.199], ["Ir", 4.797, 4.925, 6.287], ["Ir", 9.826, 1.143, 6.41], ["Ir", 2.558, 9.686, 6.622], ["Ir", 9.398, 6.023, 6.876], ["Ir", 3.899, 1.825, 6.917], ["Ir", 2.344, 5.611, 7.089], ["Ir", 6.512, 10.601, 7.192], ["Ir", 6.795, 6.544, 7.341], ["Ir", 7.599, 2.371, 7.48], ["C", 10.434, 4.494, 7.486], ["Ir", 10.235, 10.98, 7.615], ["Ir", 1.645, 2.862, 7.841], ["Ir", 10.425, 8.316, 7.888], ["Ir", 1.876, 0.18, 8.039], ["Ir", 4.42, 8.856, 8.365], ["Ir", 4.619, 6.204, 8.497], ["Ir", 5.266, 3.481, 8.498], ["Ir", 5.738, 0.854, 8.624], ["Ir", 8.254, 9.442, 8.783], ["Ir", 9.039, 4.133, 8.993], ["Ir", 9.452, 1.368, 9.09], ["Ir", 8.628, 6.841, 9.138], ["Ir", 2.242, 9.957, 9.305], ["Ir", 2.519, 7.269, 9.427], ["Ir", 2.937, 4.592, 9.568], ["Ir", 3.373, 1.911, 9.6], ["Ir", 6.026, 10.529, 9.812], ["Ir", 6.326, 7.825, 9.899], ["Ir", 6.737, 5.186, 9.957], ["Ir", 7.178, 2.523, 10.136], ["Ir", 9.804, 11.098, 10.312], ["Ir", 10.15, 8.425, 10.532], ["Ir", 10.506, 5.721, 10.628], ["Ir", 1.094, 3.024, 10.674], ["Ir", 1.484, 0.345, 10.79], ["Ir", 4.122, 8.95, 10.992], ["Ir", 4.467, 6.254, 11.125], ["Ir", 4.866, 3.573, 11.17], ["Ir", 5.252, 0.889, 11.323], ["Ir", 7.867, 9.514, 11.477], ["Ir", 8.262, 6.823, 11.686], ["Ir", 8.624, 4.135, 11.704], ["Ir", 9.005, 1.438, 11.829], ["Ir", 11.663, 10.074, 12.014], ["Ir", 2.229, 7.382, 12.143], ["Ir", 2.607, 4.681, 12.24], ["Ir", 2.978, 1.995, 12.331], ["Ir", 5.619, 10.614, 12.501], ["Ir", 5.989, 7.927, 12.643], ["Ir", 6.371, 5.238, 12.742], ["Ir", 6.746, 2.551, 12.854], ["Ir", 9.391, 11.171, 12.999], ["Ir", 9.76, 8.491, 13.18], ["Ir", 10.146, 5.79, 13.294], ["Ir", 0.716, 3.102, 13.367], ["Ir", 1.109, 0.423, 13.512], ["Ir", 3.737, 9.045, 13.678], ["Ir", 4.109, 6.348, 13.793], ["Ir", 4.496, 3.649, 13.886], ["Ir", 4.87, 0.966, 14.019], ["Ir", 7.506, 9.592, 14.172], ["Ir", 7.876, 6.907, 14.327], ["Ir", 8.26, 4.21, 14.39], ["Ir", 8.637, 1.518, 14.529], ["Ir", 11.279, 10.149, 14.684], ["Ir", 1.858, 7.459, 14.815], ["Ir", 2.234, 4.764, 14.921], ["Ir", 2.609, 2.074, 15.043], ["Ir", 5.248, 10.698, 15.193], ["Ir", 5.622, 8.008, 15.333], ["Ir", 6.0, 5.312, 15.439], ["Ir", 6.38, 2.624, 15.552], ["Ir", 9.017, 11.247, 15.701]], "upper_crystal": {"fills_the_heights_above_A": 15.765, "vectors_A": [[9.8028, 0.0, 0.0], [2.2622, 11.3109, 0.0], [0.377, -2.6895, 0.1282]], "atoms_A": [["Ir", 6.755, -0.064, 15.701]]}}, "run_times": ["relaxations of the guest in the boundary's holes, on the learned potential PET-MAD (241 atoms): 756 s on 32 vCPUs (Intel Xeon).", "r²SCAN relaxation of the boundary with its guest, in our DFT code (241 atoms): 455 s on 32 vCPUs (Intel Xeon).", "r²SCAN relaxation of the clean boundary, in our DFT code (239 atoms): 13 s on one H200.", "relaxations of the guest in the perfect crystal's holes, on the learned potential PET-MAD (145 atoms): 71 s on 32 vCPUs (AMD EPYC).", "r²SCAN relaxation of the guest in the perfect crystal, in our DFT code, 3 runs (144 to 145 atoms): 13 to 32 s each on one H200.", "r²SCAN single point of the perfect supercell, in our DFT code, 2 runs (144 atoms): 12 to 70 s each on one H200.", "r²SCAN single point of the guest in the perfect crystal, in our DFT code (145 atoms): 108 s on one H200.", "PBEsol relaxation of the bulk, in our DFT code (1 atoms): 6 s on 16 vCPUs (AMD EPYC).", "PBEsol single point of the guest in the perfect crystal, in our DFT code (145 atoms): 63 s on one H200.", "PBEsol single point of the perfect supercell, in our DFT code (144 atoms): 47 s on one H200.", "RPBE relaxation of the bulk, in our DFT code (1 atoms): 9 s on 16 vCPUs (AMD EPYC).", "RPBE single point of the guest in the perfect crystal, in our DFT code (145 atoms): 61 s on one H200.", "RPBE single point of the perfect supercell, in our DFT code (144 atoms): 40 s on one H200.", "r²SCAN single point of the bicrystal with its guests, in our DFT code (241 atoms): 95 s on one H100.", "r²SCAN single points of the grains' perfect crystals, in our DFT code (1 atoms): 13 s on one H200.", "PBEsol single point of the bicrystal with its guests, in our DFT code (241 atoms): 47 s on one H100.", "PBEsol single points of the grains' perfect crystals, in our DFT code (1 atoms): 9 s on one H200.", "RPBE single point of the bicrystal with its guests, in our DFT code (241 atoms): 58 s on one H100.", "RPBE single points of the grains' perfect crystals, in our DFT code (1 atoms): 13 s on one H200.", "r²SCAN single point of the bicrystal, in our DFT code (239 atoms): 85 s on one H200.", "PBEsol single point of the bicrystal, in our DFT code (239 atoms): 45 s on one H200.", "RPBE single point of the bicrystal, in our DFT code (239 atoms): 49 s on one H200.", "r²SCAN transmission in our DFT code (355 atoms): 392 s on one H100.", "PBEsol transmission in our DFT code (355 atoms): 310 s on one H100.", "LAK transmission in our DFT code (355 atoms): 413 s on one H100.", "transmission in our DFT code, with no result as it ran out of memory: 268 s on one H100.", "PBEsol+SOC transmission in our DFT code, in which at least one calculation stopped for want of memory, 2 runs: 6 to 742 s each on 32 vCPUs (AMD EPYC, Intel Xeon).", "PBEsol+SOC transmission in our DFT code, 2 runs (354 to 355 atoms): 4,566 to 5,525 s each on one H100.", "r²SCAN transmission in our DFT code (354 atoms): 348 s on one H200.", "PBEsol transmission in our DFT code (354 atoms): 281 s on one H200.", "LAK transmission in our DFT code (354 atoms): 348 s on one H200.", "transmission in our DFT code, with no result as it ran out of memory: 138 s on one H200.", "r²SCAN relaxation of the boundary with its guests taken out again, in our DFT code (239 atoms): 523 s on 32 vCPUs (Intel Xeon)."]}